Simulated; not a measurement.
{"formula": "KGdCu2F8", "space_group": "I422", "property": "Mössbauer parameters", "of": {"nucleus": "155Gd"}, "method": {"name": "r²SCAN", "program": "dft", "known_error": "In our tests its isomer shifts missed 17 measured ones by 0.02 mm/s on average, of a range of 0.7."}, "notes": ["The parameters are for atoms at rest. Velocities are for the γ ray of 86.5 keV. They are calculated without the U, on the structure and in the magnetic order that r²SCAN+U gave. The coupling is eQVzz, for the ground level's tabulated quadrupole moment Q of +1270 mb (Stone, IAEA, INDC(NDS)-0833, 2021).", "The isomer shift is against a source in SmPd₃, from the density at the nucleus by a straight line that is fitted to the measured shifts of 17 sites. Thirteen of those sites are in closely related silicides, and none is in an oxide. In our tests on three metals, Vzz was 0.4 to 1.6 times the measured one.", "Spin–orbit coupling is left out, which can move the gradients at and beside Gd. In our tests it moved some heavy elements' by next to nothing, and Bi's in Bi₂Se₃ by over half.", "The gradients are those of the magnetic state, whose order, uneven filling of the orbitals or slight distortion can give a site a gradient or an asymmetry that the structure's symmetry forbids.", "The remaining notes are on the crystal's structure and ground state.", "In our tests on five chlorides and bromides, the gap in r²SCAN with a U was up to 1.5 eV too narrow. We have tested no fluoride, whose gap may be several eV too narrow.", "r²SCAN+U can choose the wrong magnetic order, or give one to a crystal that really has none."], "caution": "The crystal's structure or ground state is in some doubt; see the notes after the results.", "values": {"sites": {"Gd": {"isomer_shift_mm_per_s": 0.62, "quadrupole_coupling_mm_per_s": 2.38, "Vzz_1e21_V_per_m2": 5.42, "asymmetry": 0, "Vzz_axis": "along c"}}}, "structure": {"cell": {"a": 5.667, "c": 10.363}, "sites": [["K", "2a", 0, 0, 0], ["Gd", "2b", 0, 0, 0.5], ["Cu", "4d", 0, 0.5, 0.25], ["F", "16k", 0.1463, 0.307, 0.6243]], "relaxed_in": "r²SCAN+U (U = 3 eV on Cu)", "starting_structure": "a calculated one, made by putting other elements into a structure from the Materials Project or the Crystallography Open Database and relaxing it with the learned potential PET-OMat"}, "ground_state": {"method": "r²SCAN+U", "program": "dft", "energy_above_hull_meV_per_atom": 21, "magnetic_order": "antiferromagnetic", "kind_of_order_is_decided_in_this_method": false}, "notes_on_the_results": {"notes": ["No hyperfine field is given, since in our tests at Eu and Gd its contact part was 3 to 8 times the whole measured field.", "The remaining notes are on the crystal's structure and ground state.", "The magnetic order is undecided, since the lowest states are too close to rank with confidence.", "The gap depends on the order: in r²SCAN+U and on the same k-points, another state, with a net moment of 9.0 μB per formula unit, has a gap that is 0.38 eV narrower.", "The electrons with a U may settle in several states, and this is the lowest that a search found in this cell."]}, "run_times": {"this_property": ["r²SCAN single point (24 atoms, 36 k-points, spin-polarised): 1.9 min on 4 vCPUs (Intel Xeon).", "r²SCAN single point (24 atoms, 128 k-points, spin-polarised): 78 s on 16 vCPUs (Intel Xeon).", "r²SCAN single point with electric field gradients (24 atoms, 128 k-points, spin-polarised): 81 s on 16 vCPUs (Intel Xeon).", "Together these used 50 vCPU-minutes."]}}